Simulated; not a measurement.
{"formula": "Ti6VBi2", "space_group": "P-62m", "property": "electric field gradients and quadrupole couplings", "method": {"name": "r²SCAN", "program": "dft", "known_error": "In our tests on 74 crystals, none a known magnet or with a U, 83 quadrupole couplings lay typically 10% from the measured ones, but small ones can be far off, and in four salts with nearly degenerate d orbitals Fe's Mössbauer splittings were mostly 1.6 to 3 times too large."}, "notes": ["The gradients are for atoms at rest. Vzz is the tensor's principal value of largest size. A coupling is the size of eQVzz/h, for the isotope's tabulated quadrupole moment Q (Stone, IAEA, INDC(NDS)-0833, 2021, and for Bi arXiv:2503.19488). A site's number counts its element's sites in the structure's order. The gradients are calculated with harder PAW data than usual, which can change the gradients at elements other than Bi by about a tenth.", "Spin–orbit coupling is left out, which can move the gradients at and beside Bi. In our tests it moved some heavy elements' by next to nothing, and Bi's in Bi₂Se₃ by over half.", "The gradients are those of the magnetic state, whose order, uneven filling of the orbitals or slight distortion can give a site a gradient or an asymmetry that the structure's symmetry forbids. Where it makes a site's atoms differ, the largest is given. An NQR line leaves out the hyperfine field of that order, which would split it."], "caution": "Some of these results are doubtful; see the notes after them.", "values": {"sites": {"Ti1": {"Vzz_1e21_V_per_m2": -3.2, "asymmetry": 0.64, "isotope": "49Ti", "quadrupole_coupling_size_MHz": 19.1, "highest_NQR_line_MHz": 3.92}, "Ti2": {"Vzz_1e21_V_per_m2": 1.0, "asymmetry": 0.46, "isotope": "49Ti", "quadrupole_coupling_size_MHz": 5.97, "highest_NQR_line_MHz": 1.25}, "V": {"Vzz_1e21_V_per_m2": 4.16, "asymmetry": 0.0, "isotope": "51V", "quadrupole_coupling_size_MHz": 5.23, "highest_NQR_line_MHz": 1.12}, "Bi": {"Vzz_1e21_V_per_m2": 17.1, "asymmetry": 0.0, "Vzz_axis": "along c", "isotope": "209Bi", "quadrupole_coupling_size_MHz": 174, "highest_NQR_line_MHz": 29.1}}}, "structure": {"cell": {"a": 7.461, "c": 3.526}, "sites": [["Ti", "3f", 0.3721, 0, 0], ["Ti", "3g", 0.7611, 0, 0.5], ["V", "1a", 0, 0, 0], ["Bi", "2d", "1/3", "2/3", 0.5]], "relaxed_in": "r²SCAN", "starting_structure": "a calculated one from the Open Quantum Materials Database"}, "ground_state": {"method": "r²SCAN", "program": "dft", "energy_above_hull_meV_per_atom": 54, "magnetic_order": "antiferromagnetic"}, "notes_on_the_results": {"notes": ["By Löwdin's projections, Bi's p orbital along the axis of Vzz holds 1.23 electrons, and the two across it 1.34 each on average. These counts move charge from anions to cations, so they compare only between sites with like neighbours, and to about 0.03 electron. In our tests an imbalance of under 0.2 electron followed the gradient poorly.", "At Ti1, Ti2 and V, a coarser mesh of k-points may change the gradient by up to a quarter, or by 0.04 × 10²¹ V/m² where it is small.", "The remaining notes are on the crystal's structure and ground state.", "DFT often gives a metal weak moments that the real one lacks, so this one's may not be real."]}, "run_times": {"this_property": ["r²SCAN single point with electric field gradients, 2 runs (18 atoms, spin-polarised, 800 eV cutoff): 2.1 min (7×7×7 k-mesh) and 3.8 min (9×9×9 k-mesh) on 16 vCPUs (AMD EPYC).", "r²SCAN single point (18 atoms, 7×7×7 k-mesh, spin-polarised): 75 s on 16 vCPUs (AMD EPYC).", "Together these used 1.9 vCPU-hours."]}}